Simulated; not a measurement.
{"formula": "Ce2TaMoN6", "space_group": "P2_1/c", "property": "magnetic ground state among collinear orders", "method": {"name": "r²SCAN", "program": "dft", "known_error": "On compounds of Ce, Yb and the actinides in our tests, it told rightly whether a magnet has a net moment or is an antiferromagnet in 29 of 41, and gave moments to 30 of 43 that have no magnetic order. Its competing phases and elements may have used any of our builds. Put on one zero, their energies agreed within 0.13 meV per atom in nine of ten, but about one magnetic run in fifty ended in another state."}, "notes": ["The values leave out spin–orbit coupling.", "r²SCAN leaves the 4f electron of trivalent Ce at the Fermi level, which can make an insulator a metal. A partly filled 4f shell has several states in r²SCAN, and a calculation can end in one that is up to 0.1 eV per atom above the lowest."], "values": {"magnetic_order": "none", "kind_of_order_is_decided_in_this_method": true, "net_moment_μB_per_formula_unit": 0.0}, "structure": {"cell": {"a": 5.544, "b": 5.653, "c": 9.638, "beta": 125.05}, "sites": [["Ce", "4e", 0.2559, 0.05, 0.75], ["Ta", "2a", 0, 0, 0], ["Mo", "2d", 0.5, 0, 0.5], ["N", "4e", 0.1632, 0.0239, 0.2526], ["N", "4e", 0.247, 0.6958, 0.0462], ["N", "4e", 0.3519, 0.2011, 0.0472]], "relaxed_in": "r²SCAN", "starting_structure": "a calculated one from the Alexandria database"}, "ground_state": {"method": "r²SCAN", "program": "dft", "energy_above_hull_meV_per_atom": 24}, "notes_on_the_results": {"notes": ["No lower state came from starting with parallel or opposed spins."]}}